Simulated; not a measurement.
{"formula": "C14H11DyN2O11", "space_group": "P-1", "property": "band gap under pressure", "method": {"name": "r²SCAN+rVV10, from cells of slightly less and more volume with the shape and atoms relaxed, at 0 K", "program": "our DFT code", "known_error": "In our tests of r²SCAN on nine mostly stiff crystals without moments, the gap's dE/d ln V was on average 1.0 eV from the measured one and its dE/dP 7 meV per GPa, though a soft crystal's error per GPa can be many times that; none of those tests used our PAW files with 4f in the core."}, "notes": ["Its molecules, chains or layers are only weakly bound to one another, so the modulus, and any slope per GPa, is rough.", "With 4f held in the core, the band edges are those of the other electrons, and the real crystal may have a 4f level between them.", "The remaining notes are on the crystal's structure and ground state.", "Dy is calculated as trivalent, with its 4f electrons held in the core, so their moment and levels are left out. Its PAW file is pslibrary's, regenerated with an added f projector that was set by agreement with VASP.", "The gap in r²SCAN+rVV10 is usually too narrow, but the 4f levels that are left out, above all Pr's and Tb's, can really lie inside a wide gap, and make the real one narrower still."], "caution": "Some of these results are doubtful; see the notes after them.", "structure": {"cell": {"a": 9.124, "b": 9.067, "c": 9.133, "alpha": 87.92, "beta": 86.56, "gamma": 86.32}, "sites": [["N", "2i", 0.1236, 0.3664, 0.2707], ["N", "2i", 0.1685, 0.6238, 0.1493], ["H", "2i", 0.023, 0.9403, 0.5872], ["H", "2i", 0.1033, 0.038, 0.8142], ["H", "2i", 0.1561, 0.9898, 0.0784], ["H", "2i", 0.25, 0.8029, 0.6745], ["H", "2i", 0.3019, 0.1937, 0.9459], ["H", "2i", 0.3289, 0.4874, 0.4639], ["H", "2i", 0.3969, 0.1234, 0.0628], ["H", "2i", 0.4081, 0.18, 0.6705], ["H", "2i", 0.3959, 0.6357, 0.4027], ["H", "2i", 0.3907, 0.8996, 0.4367], ["H", "2i", 0.5068, 0.8056, 0.5334], ["Dy", "2i", 0.3686, 0.4175, 0.1492], ["C", "2i", -0.0013, 0.5511, 0.7595], ["C", "2i", 0.0182, 0.8321, 0.6399], ["C", "2i", 0.0252, 0.1324, 0.8263], ["C", "2i", 0.0309, 0.6054, 0.2018], ["C", "2i", 0.0689, 0.271, 0.7785], ["C", "2i", 0.1162, 0.8837, 0.1143], ["C", "2i", 0.1153, 0.2304, 0.3297], ["C", "2i", 0.1363, 0.6137, 0.7494], ["C", "2i", 0.144, 0.7549, 0.6856], ["C", "2i", 0.2103, 0.7576, 0.1063], ["C", "2i", 0.2137, 0.2777, 0.6952], ["C", "2i", 0.2598, 0.1511, 0.3653], ["C", "2i", 0.2724, 0.5463, 0.8166], ["C", "2i", 0.3647, 0.7642, 0.0397], ["O", "2i", 0.2323, 0.3631, 0.5905], ["O", "2i", 0.2547, 0.4536, 0.9211], ["O", "2i", 0.2553, 0.03, 0.4336], ["O", "2i", 0.3062, 0.1861, 0.052], ["O", "2i", 0.3138, 0.1783, 0.7401], ["O", "2i", 0.3576, 0.5429, 0.375], ["O", "2i", 0.3754, 0.217, 0.3254], ["O", "2i", 0.3926, 0.5945, 0.7688], ["O", "2i", 0.4001, 0.8789, 0.9743], ["O", "2i", 0.4475, 0.6442, 0.0525], ["O", "2i", 0.4622, 0.8117, 0.4371]], "relaxed_in": "r²SCAN+rVV10", "starting_structure": "a measured one from the Crystallography Open Database"}, "values": {"gap_slope_with_pressure_meV_per_GPa": -50.5, "gap_slope_with_log_volume_eV": 1.18, "least_direct_gap_slope_with_log_volume_eV": 0.75, "hydrostatic_bulk_modulus_GPa": 23.4}, "ground_state": {"method": "r²SCAN+rVV10", "program": "our DFT code", "energy_above_hull_meV_per_atom": 159, "band_gap_eV": 3.01, "magnetic_order_without_4f_moments": "none"}, "notes_on_the_results": {"notes": ["With 2% less and more volume (steps of 0.02 in ln V), and the shape and atoms relaxed, the pressure changes by +0.50 and −0.43 GPa, which is a bulk modulus of 23.4 GPa. Each 1% of volume changes a by 0.07%, b by 0.42% and c by 0.54%, and the angles too.", "The r²SCAN+rVV10 gap changes by −25 meV when squeezed and by +22 meV when stretched, so dE/d ln V is 1.18 eV and dE/dP is −50.5 meV per GPa.", "The least direct gap changes by −18 meV when squeezed and by +12 meV when stretched, so its dE/d ln V is 0.75 eV and its dE/dP is −31.9 meV per GPa.", "A slope of under 1 eV in the volume is within the method's error, so even its sign is unsure.", "The remaining notes are on the crystal's structure and ground state.", "Its volume ends 5% smaller than in the measured structure from which it began. The calculation leaves out thermal and zero-point expansion."]}, "run_times": {"this_property": ["Our DFT code, r²SCAN+rVV10 relaxation in a fixed cell, 11 runs (78 atoms, 48 k-points): from 45 s (2 steps) to 3.8 min (8 steps) on 16 vCPUs, summing to 25 min.", "Our DFT code, r²SCAN+rVV10 single point with band energies, 3 runs (78 atoms, 16 k-points, bands at 58 k-points): 38 to 54 s each on 16 vCPUs, summing to 2.2 min.", "Together these used 7.4 vCPU-hours."]}}